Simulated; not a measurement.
{"formula": "SeO2", "space_group": "P4_2/mbc", "property": "point defect", "of": {"defect": "O vacancy", "site_is_one_of": [["O", "8g", 0.3622, 0.8622, 0.25], ["O", "8h", 0.0586, 0.8278, 0]]}, "method": {"name": "DD-RSH-CAM supercell at one k-point, with the atoms held where r²SCAN+rVV10 left them after a search in PBEsol, and corrected for its size", "program": "VASP 6.6.1, with our DFT code for the band gap and the permittivities, and pydefect 0.10.1 for the correction", "known_error": "Seven anion vacancies' levels were 0.2 eV from measured ones on average."}, "notes": ["Charges from +2 to 0 were calculated, in a supercell of 48 atoms whose images lie 9.7 Å apart. There, at one mean-value k-point, away from Γ, VASP relaxed seven defect structures with PBEsol, and then, with r²SCAN+rVV10, the best at each charge that the defect held. A relaxation stops, often at its first step in the second functional, once it is predicted to gain under 4 meV more in the first or 8 meV in the second, and that gain is counted. One that runs out of steps may have up to 50 meV left. The size correction (after Kumagai and Oba) uses a static permittivity of 6.2 to 17.3 by axis.", "The remaining notes are on the crystal's structure and ground state.", "The gap in r²SCAN+rVV10 is typically 20 to 30% too narrow, by our tests."], "caution": "Some of these results are doubtful; see the notes after them.", "values": {"host_band_gap_eV": 6.57, "stable_charges": [2, 1, 0], "further_charges_may_be_stable": true, "transition_levels": [{"charges": "+2/+1", "above_valence_band_eV": 2.34, "below_conduction_band_eV": 4.23}, {"charges": "+1/0", "above_valence_band_eV": 2.49, "below_conduction_band_eV": 4.08}]}, "structure": {"cell": {"a": 8.283, "c": 5.065}, "sites": [["Se", "8h", 0.1352, 0.207, 0], ["O", "8g", 0.3622, 0.8622, 0.25], ["O", "8h", 0.0586, 0.8278, 0]], "relaxed_in": "r²SCAN+rVV10", "starting_structure": "a measured one from the Crystallography Open Database"}, "ground_state": {"method": "r²SCAN+rVV10", "program": "our DFT code", "energy_above_hull_meV_per_atom": 0, "magnetic_order": "none"}, "notes_on_the_results": {"notes": ["The perfect crystal gains by a distortion that a defect or a carrier set off in another calculation, so it is probably unstable at 0 K, and these numbers are for the undistorted form.", "VASP then ran DD-RSH-CAM on three of the defect's structures and on the perfect cell, with the atoms held. Those are the states that were stable in r²SCAN or might become so, and the hybrid hasn't tested any other charge. The valence-band top is the perfect cell's highest level, moved by r²SCAN's step from its k-point to the true top, and the gap of 6.6 eV is DD-RSH-CAM's by our DFT code. DD-RSH-CAM's share of exact exchange falls from 100% at short range to 26% at long range, which is the inverse of the crystal's electronic permittivity, and is half way between at 0.4 Å.", "As the Fermi level rises through the gap, the defect's charge goes from +2 to +1, then 0. (+2/+1) lies 2.34 eV above the valence-band top and 4.23 eV below the conduction-band bottom. (+1/0) lies 2.49 eV above the valence-band top and 4.08 eV below the conduction-band bottom. No negative state was found to be stable in the gap.", "Counting from the valence-band top, the study from r²SCAN+rVV10's energies, in HSE06's gap of 5.1 eV, has (+2/+1) at 1.40 eV; (+1/0) at 1.66 eV. That puts (+2/+1) 3.67 eV and (+1/0) 3.41 eV below HSE06's conduction-band bottom.", "At a charge of +2, its nearest Se (at first 1.63 Å away) moves about 0.95 Å outwards. At a charge of +1, with one unpaired electron and 66% of the atoms' spin on one Se, its nearest Se (at first 1.63 Å away) moves about 0.1 Å outwards. At a charge of 0, its nearest Se (at first 1.63 Å away) moves about 0.2 Å inwards.", "At a charge of 0, DD-RSH-CAM leaves a force of 1.8 eV/Å, net of any in the perfect cell, on an atom, so that state might gain up to some tenths of an eV by relaxing.", "It didn't settle on every site, so a lower one may have been missed. No run was made at a negative charge, since the search stops where PBEsol shows no level of the defect's own for more electrons, so such a state isn't ruled out.", "The charge +1 is stable by only 0.08 eV, which is within this method's error, so it may not be stable at all. In our tests on nine oxides of Zn, Cd or main-group metals, DD-RSH-CAM's gap was always wider than the measured one, by 0.7 eV on average. So this gap may be too wide, and levels may lie nearer one edge or both than is given."]}, "run_times": {"this_property": ["Our DFT code, r²SCAN DFPT permittivity and Born charges with their ground state (24 atoms, 24 k-points, further k-points of its own for the field's response): 13 s on 16 vCPUs (AMD EPYC).", "Our DFT code, RPA@r²SCAN dielectric matrix at one q-point with its ground state (24 atoms, 2 k-points, 1,449 empty bands, 150 eV screening cutoff): 41 s on 16 vCPUs (AMD EPYC).", "Our DFT code, DD-RSH-CAM single point (24 atoms, 16 k-points): 53 s on 16 vCPUs (AMD EPYC).", "Our DFT code, DD-RSH-CAM's screened stand-in single point with band energies (24 atoms, 16 k-points, bands at 1 k-point): 1.7 min on 16 vCPUs (Intel Xeon).", "Our DFT code, r²SCAN single point, 2 runs (24 atoms): 8 s (24 k-points) and 16 s (128 k-points) on 4 vCPUs.", "Our DFT code, r²SCAN single point with band energies (24 atoms, 24 k-points, bands at 38 k-points): 5 s on 16 vCPUs (AMD EPYC).", "Our DFT code, r²SCAN single point with band energies, 2 runs (24 atoms): 9 s (54 k-points, bands at 4 k-points) and 12 s (24 k-points, bands at 10 k-points) on 4 vCPUs (AMD EPYC).", "Our DFT code, HSE06 single point (24 atoms, 16 k-points): 33 s on 16 vCPUs (AMD EPYC).", "Our DFT code, r²SCAN DFPT Γ-point phonons, permittivity and Born charges with their ground state (24 atoms, 24 k-points, further k-points of its own for the field's response): 47 s on 16 vCPUs (AMD EPYC).", "pydefect, finite-size charge corrections, 9 runs: 2 to 3 s each on 4 vCPUs (AMD EPYC), summing to 20 s.", "Its runs, timed or not, include those on the perfect crystal, and the semilocal search for the defect's structures."]}}